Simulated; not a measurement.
{"formula": "CuInSe2", "space_group": "I-42d", "property": "vacancy", "of": {"defect": "Cu vacancy", "charge": 0}, "method": {"name": "r²SCAN supercell, relaxed in a fixed cell", "program": "dft", "known_error": "In 25 pure metals the vacancy's energy was 0.3 eV from the measured one on average and up to 1.1 eV off; no alloy or metallic compound was checked, and of magnetic compounds only two oxides, whose O vacancies were 0.3 and 0.9 eV too high."}, "notes": ["It is in a supercell of 48 atoms that repeats every 10.9 Å.", "In the compound the chemical potential of Cu is at most its element's, and wherever it is lower, the vacancy costs less by as much.", "The remaining notes are on the crystal's structure and ground state.", "r²SCAN puts Cu's and Ag's filled d levels too high, so such a compound's gap is typically 0.6 to 1.1 eV too narrow, and can close."], "caution": "Some of these results are doubtful; see the notes after them.", "structure": {"cell": {"a": 5.803, "c": 11.672}, "sites": [["Cu", "4a", 0, 0, 0], ["In", "4b", 0, 0, 0.5], ["Se", "8d", 0.2203, 0.25, 0.125]], "relaxed_in": "r²SCAN", "starting_structure": "a measured one from the Crystallography Open Database"}, "values": {"formation_energy_with_its_atom_put_in_its_element_eV": 0.43, "the_same_with_no_atom_moved_eV": 0.56, "element_as": "fcc Cu (space group Fm-3m)", "change_of_net_moment_muB": 0.0}, "ground_state": {"method": "r²SCAN", "program": "dft", "energy_above_hull_meV_per_atom": 0, "magnetic_order": "none"}, "notes_on_the_results": {"notes": ["Relaxing moves the nearest atoms: 4 Se by 0.07 Å inwards on average.", "The defect shifts the Fermi level of so small a cell, so the energy can lie 0.5 eV above a lone defect's.", "A learned potential (PET-OMat) gave DFT its first guess, and found no other low minimum by pushing the atoms around this vacancy."]}, "run_times": {"this_property": ["The learned potential PET-OMat, relaxations of a supercell with a vacancy (47 atoms, 1 defect position): 31 s on 16 vCPUs (AMD EPYC).", "r²SCAN relaxation in a fixed cell, 2 runs (18 k-points, 4 steps): 7.6 min (47 atoms) and 13 min (48 atoms) on 16 vCPUs (AMD EPYC).", "r²SCAN single point, 5 runs: from 30 s (8 atoms, 840 k-points) to 66 min (47 atoms, 140 k-points) on 16 vCPUs, summing to 82 min.", "r²SCAN single point (8 atoms, 108 k-points): 26 s on 4 vCPUs (AMD EPYC).", "Together these used 28 vCPU-hours.", "Its runs, timed or not, include those on the perfect crystal, but not any shared ones behind its element's energy."]}}